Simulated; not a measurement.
{"formula": "RbKBa2Br6", "space_group": "R3", "property": "Bader charges", "method": {"name": "r²SCAN+rVV10, with Bader's analysis of the density", "program": "our DFT code", "known_error": "In our tests on over 100 crystals, our DFT code's and VASP's mean charges of an element differed by 0.01 e in the median, and by about 0.3 e at most, in perchlorates, where our DFT code's match a calculation with all the electrons."}, "notes": ["A Bader charge is not an oxidation state: in a salt it's usually smaller, and in an alloy it also counts how the atoms share the space.", "Our own script averages the atoms' charges, and gives any maximum of the density on a bond between two like atoms of a non-metal or metalloid to those atoms.", "The remaining notes are on the crystal's structure and ground state.", "The gap of a halide in r²SCAN+rVV10 is typically 25 to 35% too narrow, by our tests."], "structure": {"cell": {"a": 8.363, "c": 21.027}, "sites": [["Rb", "3a", 0, 0, 0], ["K", "3a", 0, 0, 0.494], ["Ba", "3a", 0, 0, 0.2811], ["Ba", "3a", 0, 0, 0.7842], ["Br", "9b", 0.0129, 0.3018, 0.8831], ["Br", "9b", 0.0339, 0.638, 0.0505]], "relaxed_in": "r²SCAN+rVV10", "starting_structure": "a calculated one from the Alexandria database"}, "values": {"mean_charges_e": {"Rb": 0.85, "K": 0.85, "Ba": 1.57, "Br": -0.81}, "mean_basin_volumes_Å3": {"Rb": 29.0, "K": 22.3, "Ba": 28.8, "Br": 47.1}}, "ground_state": {"method": "r²SCAN+rVV10", "program": "our DFT code", "energy_above_hull_meV_per_atom": 87, "magnetic_order": "none"}, "notes_on_the_results": {"notes": ["The basins leave out 8% of the cell, where the density is under 0.001 electrons per bohr³."]}, "run_times": {"this_property": ["Our DFT code, r²SCAN+rVV10 single point with Bader charges (10 atoms, 98 k-points): 61 s on 4 vCPUs (Intel Xeon)."]}}